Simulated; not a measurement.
{"formula": "Mo5Pt4", "space_group": "I4/mmm", "property": "optical response and colour of a metal", "method": {"name": "r²SCAN", "program": "dft", "known_error": "In our tests on 21 metals, its reflectance near 633 nm missed the measured one by 4 percentage points in the median, but by 19 to 28 in copper, TiN and AuAl₂, and in an earlier test by 38 in VN."}, "notes": ["The spectrum is that of independent particles, without local fields or spin–orbit coupling. The free electrons' damping isn't calculated, but taken as 0.1 eV. The transitions between bands are smeared by 0.1 eV, and their lifetimes, which would smooth peaks and dips, are left out.", "A reflectance is a flat surface's at normal incidence, and the colour is that of its mirror reflection in daylight. They and ε are means over polarisations. The film is free-standing and has that mean ε, and the sunlight is AM1.5G. The sphere is far smaller than the wavelength, and a value for a range is a mean over photon energy.", "The lowest plasmon is taken as the first energy at which ε₁ rises through zero with an ε₂ under 2, or under 5 if that zero is sharp. The strongest peak of energy loss can lie far higher. Over 8 eV ε₁ often grazes zero, so the plasmon can be many eV wide, and another zero could have counted. Its energy hasn't been tested against measurement."], "structure": {"cell": {"a": 8.425, "c": 3.883}, "sites": [["Mo", "2a", 0, 0, 0], ["Mo", "8h", 0.3285, 0.3285, 0], ["Pt", "8i", 0.3268, 0, 0]], "relaxed_in": "r²SCAN", "starting_structure": "a calculated one from the Alexandria database"}, "values": {"unscreened_plasma_energy_of_free_electrons_eV": 4.31, "least_unscreened_plasma_energy_over_polarisations_eV": 4.21, "polarisation_of_plasmon_and_onset": "none, as they are those of the mean ε", "lowest_plasmon_eV": 13.09, "interband_onset_eV": null, "reflectance_percent": {"450 nm": 63, "550 nm": 63, "633 nm": 65, "650 nm": 65}, "permittivity_at_633_nm": {"ε1": -6.6, "ε2": 33}, "interband_ε2": {"0.5 eV": 174, "0.75 eV": 108, "1 eV": 73, "1.25 eV": 49, "1.5 eV": 39, "2 eV": 33, "3 eV": 24, "5 eV": 10}, "plasmonic_quality_−ε1/ε2_at_633_nm": 0.2, "colour_CIELAB": {"L*": 84, "a*": 2, "b*": 1, "C*": 2}, "sunlight_absorbed_by_an_opaque_piece_percent": 30, "daylight_through_a_10_nm_film_percent": 13, "width_of_hyperbolic_range_eV": 0.0, "absorption_of_a_small_sphere_in_water_um2_per_um3": {"400 to 700 nm": 9.3, "700 to 1350 nm": 3.0}, "mean_interband_ε2_from_800_to_2500_nm": 81}, "ground_state": {"method": "r²SCAN", "program": "dft", "energy_above_hull_meV_per_atom": 101, "magnetic_order": "none"}, "notes_on_the_results": {"notes": ["The free electrons' plasma energy is 4.31 eV (4.2 across c and 4.5 along c). With the transitions between bands, the lowest plasmon lies at 13.09 eV, where the mean ε₁ rises through zero and ε₂, with the free electrons' part, is 1.8.", "The mean ε₂ of the transitions between bands is already over 1 at 0.3 eV, the lowest energy that is looked at, so no onset is given. A clear window, in which it stays under 1 just above the plasmon, is looked for only where the plasmon lies under 5 eV.", "At 633 nm, depending on the polarisation, it reflects 67% across c and 62% along c, a contrast of 5 points.", "The absorption of a small sphere of it in water has no strong, clear peak between 0.5 and 5 eV, but rises to 48 μm² per μm³ by 5 eV. The sphere's plasmon needs ε₁ near −3.5 and a small ε₂.", "From 2.34 eV to 2.58 eV, ε₁ is negative for one polarisation and positive for another. But to count as hyperbolic it has to be larger in size than ε₂ in both, and no such range is 0.05 eV wide. Within that stretch it comes nearest at 2.48 eV, where ε is −6.1 + 27i across c and 2.9 + 29i along c."]}, "run_times": {"this_property": ["r²SCAN single point with independent-particle optics (9 atoms, 648 k-points, 161 bands, k·p interpolation between the k-points): 2.6 min on 4 vCPUs (Intel Xeon)."]}}